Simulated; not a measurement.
{"series": "X–H → bare X + H on a nearby anion (X is the site's own atom), at the dangling bond that H167 leaves in a stack of Al₂O₃ on Al₀.₂₅Ga₀.₇₅N(0001), and in stacks of the same bonding, by the channel's share of Al", "what_changes": "the channel's share of Al", "about": "These values are gathered from the members' own records, and the series may have further members that aren't given here. A pair of members is compared in the methods that have both. The methods disagree on it if two put it in opposite orders, each by more than any stated margin, and it's otherwise too close to tell if one is within that margin. Signs are counted likewise. A percentage is null where the mean size is within the margin. Agreement between methods doesn't show that they're right.", "quantities": [{"quantity": "the barrier from the start, in eV", "methods_and_checks": [{"for": ["0%: a dangling bond on N, backed by three Ga, with GaN"], "about": "Plane-wave PAW DFT, with waves that fade out about a cutoff of 510 eV and end at 561, the one k-point (¼, ¼, ¼) and 0.01 eV of Gaussian smearing. A learned potential proposed each route, and r²SCAN and HSE06 each relaxed its ends and its elastic band, unless a member's note says otherwise. The other hybrids are single points on HSE06's path, and the other functionals on r²SCAN's. Each member has its own lowest route, so the partner atoms can differ, as well as what the series changes. A route has a start and an end. Each is this route's own local minimum, with the reactants or the products side by side, and their lowest form can lie well under it. Against 10 measured activation energies of H₂'s reaction with dangling bonds and of the H's loss, with zero-point terms, HSE06 was 0.35 eV off on average (16% of their size). That missed our marks, but beat predicting no change between like cases. The others' mean misses were: HISS 0.36 eV (17%), r²SCAN 0.39 eV (18%). At the Si and Ge of a channel, its barriers counted from H₂ in the gas were on average 0.33 eV too low (21%), and its energies to free an H atom 0.48 eV too high (18%). Some of the measured barriers count from H₂ dissolved in the oxide, which could move that first error by 0.1 eV (6%) either way. Those are all in Si, SiGe, SiC or SiO₂, and no other material's, passivant's or step's energy was checked. On Al₂O₃ on GaN(0001): The disorder of so small a cell leaves a built-in field of about 0.9 V/nm in the film, in HSE06, which shifts its levels with depth. The Al₂O₃ has partly ordered, following the crystal, with its O in five planes, so it is no true glass, though its band edges are taken as the glass's."}, {"for": ["25%: a dangling bond on N, backed by two Ga and one Al, with Al₀.₂₅Ga₀.₇₅N"], "about": "Plane-wave PAW DFT, with waves that fade out about a cutoff of 510 eV and end at 561, the one k-point (¼, ¼, ¼) and 0.01 eV of Gaussian smearing. A learned potential proposed each route, and r²SCAN and HSE06 each relaxed its ends and its elastic band, unless a member's note says otherwise. The other hybrids are single points on HSE06's path, and the other functionals on r²SCAN's. Each member has its own lowest route, so the partner atoms can differ, as well as what the series changes. A route has a start and an end. Each is this route's own local minimum, with the reactants or the products side by side, and their lowest form can lie well under it. Against 10 measured activation energies of H₂'s reaction with dangling bonds and of the H's loss, with zero-point terms, HSE06 was 0.35 eV off on average (16% of their size). That missed our marks, but beat predicting no change between like cases. The others' mean misses were: HISS 0.36 eV (17%), r²SCAN 0.39 eV (18%). At the Si and Ge of a channel, its barriers counted from H₂ in the gas were on average 0.33 eV too low (21%), and its energies to free an H atom 0.48 eV too high (18%). Some of the measured barriers count from H₂ dissolved in the oxide, which could move that first error by 0.1 eV (6%) either way. Those are all in Si, SiGe, SiC or SiO₂, and no other material's, passivant's or step's energy was checked. On Al₂O₃ on Al₀.₂₅Ga₀.₇₅N(0001): The disorder of so small a cell leaves a built-in field of about 0.6 V/nm in the film, in HSE06, which shifts its levels with depth. The Al₂O₃ has partly ordered, following the crystal, with its O in five planes, so it is no true glass, though its band edges are taken as the glass's."}], "members": [{"member": "0%: a dangling bond on N, backed by three Ga, with GaN", "note": "In r²SCAN the end lies under 0.03 eV below the top, and so is hardly a minimum.", "HSE06": 2.18, "HISS": 2.35, "r²SCAN": 2.15, "RPBE": 2.01}, {"member": "25%: a dangling bond on N, backed by two Ga and one Al, with Al₀.₂₅Ga₀.₇₅N", "note": "In r²SCAN the end lies under 0.03 eV below the top, and so is hardly a minimum.", "HSE06": 2.15, "HISS": 2.28, "r²SCAN": 2.15, "RPBE": 2.06}], "agreement": {"margin": 0.05, "all methods": {"on_each_member's_sign": {"agree": 2, "disagree": 0}, "on_each_pair's_order": {"agree": 0, "disagree": 0, "too_close_to_tell": 1}}, "HISS against HSE06": {"on_each_member's_sign": {"agree": 2, "disagree": 0}, "on_each_pair's_order": {"agree": 0, "disagree": 0, "too_close_to_tell": 1}, "mean_difference": 0.15, "mean_absolute_difference_as_percent_of_the_mean_size": 6.9, "mean_absolute_difference_in_changes_between_members_as_percent_of_their_mean_size": null}, "r²SCAN against HSE06": {"on_each_member's_sign": {"agree": 2, "disagree": 0}, "on_each_pair's_order": {"agree": 0, "disagree": 0, "too_close_to_tell": 1}, "mean_difference": -0.015, "mean_absolute_difference_as_percent_of_the_mean_size": 0.7, "mean_absolute_difference_in_changes_between_members_as_percent_of_their_mean_size": null}, "RPBE against HSE06": {"on_each_member's_sign": {"agree": 2, "disagree": 0}, "on_each_pair's_order": {"agree": 0, "disagree": 0, "too_close_to_tell": 1}, "mean_difference": -0.13, "mean_absolute_difference_as_percent_of_the_mean_size": 6.0, "mean_absolute_difference_in_changes_between_members_as_percent_of_their_mean_size": null}}}, {"quantity": "the reverse barrier, in eV", "methods_and_checks": [{"for": ["0%: a dangling bond on N, backed by three Ga, with GaN"], "about": "Plane-wave PAW DFT, with waves that fade out about a cutoff of 510 eV and end at 561, the one k-point (¼, ¼, ¼) and 0.01 eV of Gaussian smearing. A learned potential proposed each route, and r²SCAN and HSE06 each relaxed its ends and its elastic band, unless a member's note says otherwise. The other hybrids are single points on HSE06's path, and the other functionals on r²SCAN's. Each member has its own lowest route, so the partner atoms can differ, as well as what the series changes. A route has a start and an end. Each is this route's own local minimum, with the reactants or the products side by side, and their lowest form can lie well under it. Against 10 measured activation energies of H₂'s reaction with dangling bonds and of the H's loss, with zero-point terms, HSE06 was 0.35 eV off on average (16% of their size). That missed our marks, but beat predicting no change between like cases. The others' mean misses were: HISS 0.36 eV (17%), r²SCAN 0.39 eV (18%). At the Si and Ge of a channel, its barriers counted from H₂ in the gas were on average 0.33 eV too low (21%), and its energies to free an H atom 0.48 eV too high (18%). Some of the measured barriers count from H₂ dissolved in the oxide, which could move that first error by 0.1 eV (6%) either way. Those are all in Si, SiGe, SiC or SiO₂, and no other material's, passivant's or step's energy was checked. On Al₂O₃ on GaN(0001): The disorder of so small a cell leaves a built-in field of about 0.9 V/nm in the film, in HSE06, which shifts its levels with depth. The Al₂O₃ has partly ordered, following the crystal, with its O in five planes, so it is no true glass, though its band edges are taken as the glass's."}, {"for": ["25%: a dangling bond on N, backed by two Ga and one Al, with Al₀.₂₅Ga₀.₇₅N"], "about": "Plane-wave PAW DFT, with waves that fade out about a cutoff of 510 eV and end at 561, the one k-point (¼, ¼, ¼) and 0.01 eV of Gaussian smearing. A learned potential proposed each route, and r²SCAN and HSE06 each relaxed its ends and its elastic band, unless a member's note says otherwise. The other hybrids are single points on HSE06's path, and the other functionals on r²SCAN's. Each member has its own lowest route, so the partner atoms can differ, as well as what the series changes. A route has a start and an end. Each is this route's own local minimum, with the reactants or the products side by side, and their lowest form can lie well under it. Against 10 measured activation energies of H₂'s reaction with dangling bonds and of the H's loss, with zero-point terms, HSE06 was 0.35 eV off on average (16% of their size). That missed our marks, but beat predicting no change between like cases. The others' mean misses were: HISS 0.36 eV (17%), r²SCAN 0.39 eV (18%). At the Si and Ge of a channel, its barriers counted from H₂ in the gas were on average 0.33 eV too low (21%), and its energies to free an H atom 0.48 eV too high (18%). Some of the measured barriers count from H₂ dissolved in the oxide, which could move that first error by 0.1 eV (6%) either way. Those are all in Si, SiGe, SiC or SiO₂, and no other material's, passivant's or step's energy was checked. On Al₂O₃ on Al₀.₂₅Ga₀.₇₅N(0001): The disorder of so small a cell leaves a built-in field of about 0.6 V/nm in the film, in HSE06, which shifts its levels with depth. The Al₂O₃ has partly ordered, following the crystal, with its O in five planes, so it is no true glass, though its band edges are taken as the glass's."}], "members": [{"member": "0%: a dangling bond on N, backed by three Ga, with GaN", "note": "In r²SCAN the end lies under 0.03 eV below the top, and so is hardly a minimum.", "HSE06": 0.04, "HISS": 0.09, "r²SCAN": 0.01, "RPBE": 0.0}, {"member": "25%: a dangling bond on N, backed by two Ga and one Al, with Al₀.₂₅Ga₀.₇₅N", "note": "In r²SCAN the end lies under 0.03 eV below the top, and so is hardly a minimum.", "HSE06": 0.06, "HISS": 0.12, "r²SCAN": 0.03, "RPBE": 0.0}], "agreement": {"margin": 0.05, "all methods": {"on_each_member's_sign": {"agree": 0, "disagree": 0, "too_close_to_tell": 2}, "on_each_pair's_order": {"agree": 0, "disagree": 0, "too_close_to_tell": 1}}, "HISS against HSE06": {"on_each_member's_sign": {"agree": 1, "disagree": 0, "too_close_to_tell": 1}, "on_each_pair's_order": {"agree": 0, "disagree": 0, "too_close_to_tell": 1}, "mean_difference": 0.055, "mean_absolute_difference_as_percent_of_the_mean_size": null, "mean_absolute_difference_in_changes_between_members_as_percent_of_their_mean_size": null}, "r²SCAN against HSE06": {"on_each_member's_sign": {"agree": 0, "disagree": 0, "too_close_to_tell": 2}, "on_each_pair's_order": {"agree": 0, "disagree": 0, "too_close_to_tell": 1}, "mean_difference": -0.03, "mean_absolute_difference_as_percent_of_the_mean_size": null, "mean_absolute_difference_in_changes_between_members_as_percent_of_their_mean_size": null}, "RPBE against HSE06": {"on_each_member's_sign": {"agree": 0, "disagree": 0, "too_close_to_tell": 2}, "on_each_pair's_order": {"agree": 0, "disagree": 0, "too_close_to_tell": 1}, "mean_difference": -0.05, "mean_absolute_difference_as_percent_of_the_mean_size": null, "mean_absolute_difference_in_changes_between_members_as_percent_of_their_mean_size": null}}}, {"quantity": "the reaction energy, in eV", "methods_and_checks": [{"for": ["0%: a dangling bond on N, backed by three Ga, with GaN"], "about": "Plane-wave PAW DFT, with waves that fade out about a cutoff of 510 eV and end at 561, the one k-point (¼, ¼, ¼) and 0.01 eV of Gaussian smearing. A learned potential proposed each route, and r²SCAN and HSE06 each relaxed its ends and its elastic band, unless a member's note says otherwise. The other hybrids are single points on HSE06's path, and the other functionals on r²SCAN's. Each member has its own lowest route, so the partner atoms can differ, as well as what the series changes. A route has a start and an end. Each is this route's own local minimum, with the reactants or the products side by side, and their lowest form can lie well under it. Against 10 measured activation energies of H₂'s reaction with dangling bonds and of the H's loss, with zero-point terms, HSE06 was 0.35 eV off on average (16% of their size). That missed our marks, but beat predicting no change between like cases. The others' mean misses were: HISS 0.36 eV (17%), r²SCAN 0.39 eV (18%). At the Si and Ge of a channel, its barriers counted from H₂ in the gas were on average 0.33 eV too low (21%), and its energies to free an H atom 0.48 eV too high (18%). Some of the measured barriers count from H₂ dissolved in the oxide, which could move that first error by 0.1 eV (6%) either way. Those are all in Si, SiGe, SiC or SiO₂, and no other material's, passivant's or step's energy was checked. On Al₂O₃ on GaN(0001): The disorder of so small a cell leaves a built-in field of about 0.9 V/nm in the film, in HSE06, which shifts its levels with depth. The Al₂O₃ has partly ordered, following the crystal, with its O in five planes, so it is no true glass, though its band edges are taken as the glass's."}, {"for": ["25%: a dangling bond on N, backed by two Ga and one Al, with Al₀.₂₅Ga₀.₇₅N"], "about": "Plane-wave PAW DFT, with waves that fade out about a cutoff of 510 eV and end at 561, the one k-point (¼, ¼, ¼) and 0.01 eV of Gaussian smearing. A learned potential proposed each route, and r²SCAN and HSE06 each relaxed its ends and its elastic band, unless a member's note says otherwise. The other hybrids are single points on HSE06's path, and the other functionals on r²SCAN's. Each member has its own lowest route, so the partner atoms can differ, as well as what the series changes. A route has a start and an end. Each is this route's own local minimum, with the reactants or the products side by side, and their lowest form can lie well under it. Against 10 measured activation energies of H₂'s reaction with dangling bonds and of the H's loss, with zero-point terms, HSE06 was 0.35 eV off on average (16% of their size). That missed our marks, but beat predicting no change between like cases. The others' mean misses were: HISS 0.36 eV (17%), r²SCAN 0.39 eV (18%). At the Si and Ge of a channel, its barriers counted from H₂ in the gas were on average 0.33 eV too low (21%), and its energies to free an H atom 0.48 eV too high (18%). Some of the measured barriers count from H₂ dissolved in the oxide, which could move that first error by 0.1 eV (6%) either way. Those are all in Si, SiGe, SiC or SiO₂, and no other material's, passivant's or step's energy was checked. On Al₂O₃ on Al₀.₂₅Ga₀.₇₅N(0001): The disorder of so small a cell leaves a built-in field of about 0.6 V/nm in the film, in HSE06, which shifts its levels with depth. The Al₂O₃ has partly ordered, following the crystal, with its O in five planes, so it is no true glass, though its band edges are taken as the glass's."}], "members": [{"member": "0%: a dangling bond on N, backed by three Ga, with GaN", "note": "In r²SCAN the end lies under 0.03 eV below the top, and so is hardly a minimum.", "HSE06": 2.14, "HISS": 2.26, "r²SCAN": 2.14, "RPBE": 2.01}, {"member": "25%: a dangling bond on N, backed by two Ga and one Al, with Al₀.₂₅Ga₀.₇₅N", "note": "In r²SCAN the end lies under 0.03 eV below the top, and so is hardly a minimum.", "HSE06": 2.09, "HISS": 2.16, "r²SCAN": 2.12, "RPBE": 2.06}], "agreement": {"margin": 0.05, "all methods": {"on_each_member's_sign": {"agree": 2, "disagree": 0}, "on_each_pair's_order": {"agree": 0, "disagree": 0, "too_close_to_tell": 1}}, "HISS against HSE06": {"on_each_member's_sign": {"agree": 2, "disagree": 0}, "on_each_pair's_order": {"agree": 0, "disagree": 0, "too_close_to_tell": 1}, "mean_difference": 0.095, "mean_absolute_difference_as_percent_of_the_mean_size": 4.5, "mean_absolute_difference_in_changes_between_members_as_percent_of_their_mean_size": 100.0}, "r²SCAN against HSE06": {"on_each_member's_sign": {"agree": 2, "disagree": 0}, "on_each_pair's_order": {"agree": 0, "disagree": 0, "too_close_to_tell": 1}, "mean_difference": 0.015, "mean_absolute_difference_as_percent_of_the_mean_size": 0.7, "mean_absolute_difference_in_changes_between_members_as_percent_of_their_mean_size": 60.0}, "RPBE against HSE06": {"on_each_member's_sign": {"agree": 2, "disagree": 0}, "on_each_pair's_order": {"agree": 0, "disagree": 0, "too_close_to_tell": 1}, "mean_difference": -0.08, "mean_absolute_difference_as_percent_of_the_mean_size": 3.8, "mean_absolute_difference_in_changes_between_members_as_percent_of_their_mean_size": 200.0}}}, {"quantity": "the top's height over the separated reactants, with the site neutral, any molecule in the gas and any carrier at the band edge of the material that each member names, in eV", "methods_and_checks": [{"for": ["0%: a dangling bond on N, backed by three Ga, with GaN"], "about": "Plane-wave PAW DFT, with waves that fade out about a cutoff of 510 eV and end at 561, the one k-point (¼, ¼, ¼) and 0.01 eV of Gaussian smearing. A learned potential proposed each route, and r²SCAN and HSE06 each relaxed its ends and its elastic band, unless a member's note says otherwise. The other hybrids are single points on HSE06's path, and the other functionals on r²SCAN's. Each member has its own lowest route, so the partner atoms can differ, as well as what the series changes. A route has a start and an end. Each is this route's own local minimum, with the reactants or the products side by side, and their lowest form can lie well under it. Against 10 measured activation energies of H₂'s reaction with dangling bonds and of the H's loss, with zero-point terms, HSE06 was 0.35 eV off on average (16% of their size). That missed our marks, but beat predicting no change between like cases. The others' mean misses were: HISS 0.36 eV (17%), r²SCAN 0.39 eV (18%). At the Si and Ge of a channel, its barriers counted from H₂ in the gas were on average 0.33 eV too low (21%), and its energies to free an H atom 0.48 eV too high (18%). Some of the measured barriers count from H₂ dissolved in the oxide, which could move that first error by 0.1 eV (6%) either way. Those are all in Si, SiGe, SiC or SiO₂, and no other material's, passivant's or step's energy was checked. On Al₂O₃ on GaN(0001): The disorder of so small a cell leaves a built-in field of about 0.9 V/nm in the film, in HSE06, which shifts its levels with depth. The Al₂O₃ has partly ordered, following the crystal, with its O in five planes, so it is no true glass, though its band edges are taken as the glass's."}, {"for": ["25%: a dangling bond on N, backed by two Ga and one Al, with Al₀.₂₅Ga₀.₇₅N"], "about": "Plane-wave PAW DFT, with waves that fade out about a cutoff of 510 eV and end at 561, the one k-point (¼, ¼, ¼) and 0.01 eV of Gaussian smearing. A learned potential proposed each route, and r²SCAN and HSE06 each relaxed its ends and its elastic band, unless a member's note says otherwise. The other hybrids are single points on HSE06's path, and the other functionals on r²SCAN's. Each member has its own lowest route, so the partner atoms can differ, as well as what the series changes. A route has a start and an end. Each is this route's own local minimum, with the reactants or the products side by side, and their lowest form can lie well under it. Against 10 measured activation energies of H₂'s reaction with dangling bonds and of the H's loss, with zero-point terms, HSE06 was 0.35 eV off on average (16% of their size). That missed our marks, but beat predicting no change between like cases. The others' mean misses were: HISS 0.36 eV (17%), r²SCAN 0.39 eV (18%). At the Si and Ge of a channel, its barriers counted from H₂ in the gas were on average 0.33 eV too low (21%), and its energies to free an H atom 0.48 eV too high (18%). Some of the measured barriers count from H₂ dissolved in the oxide, which could move that first error by 0.1 eV (6%) either way. Those are all in Si, SiGe, SiC or SiO₂, and no other material's, passivant's or step's energy was checked. On Al₂O₃ on Al₀.₂₅Ga₀.₇₅N(0001): The disorder of so small a cell leaves a built-in field of about 0.6 V/nm in the film, in HSE06, which shifts its levels with depth. The Al₂O₃ has partly ordered, following the crystal, with its O in five planes, so it is no true glass, though its band edges are taken as the glass's."}], "members": [{"member": "0%: a dangling bond on N, backed by three Ga, with GaN", "note": "In r²SCAN the end lies under 0.03 eV below the top, and so is hardly a minimum.", "HSE06": 2.18, "HISS": 2.35, "r²SCAN": 2.15, "RPBE": 2.0}, {"member": "25%: a dangling bond on N, backed by two Ga and one Al, with Al₀.₂₅Ga₀.₇₅N", "note": "In r²SCAN the end lies under 0.03 eV below the top, and so is hardly a minimum.", "HSE06": 2.15, "HISS": 2.28, "r²SCAN": 2.15, "RPBE": 2.06}], "agreement": {"margin": 0.05, "all methods": {"on_each_member's_sign": {"agree": 2, "disagree": 0}, "on_each_pair's_order": {"agree": 0, "disagree": 1}}, "HISS against HSE06": {"on_each_member's_sign": {"agree": 2, "disagree": 0}, "on_each_pair's_order": {"agree": 0, "disagree": 0, "too_close_to_tell": 1}, "mean_difference": 0.15, "mean_absolute_difference_as_percent_of_the_mean_size": 6.9, "mean_absolute_difference_in_changes_between_members_as_percent_of_their_mean_size": null}, "r²SCAN against HSE06": {"on_each_member's_sign": {"agree": 2, "disagree": 0}, "on_each_pair's_order": {"agree": 0, "disagree": 0, "too_close_to_tell": 1}, "mean_difference": -0.015, "mean_absolute_difference_as_percent_of_the_mean_size": 0.7, "mean_absolute_difference_in_changes_between_members_as_percent_of_their_mean_size": null}, "RPBE against HSE06": {"on_each_member's_sign": {"agree": 2, "disagree": 0}, "on_each_pair's_order": {"agree": 0, "disagree": 0, "too_close_to_tell": 1}, "mean_difference": -0.135, "mean_absolute_difference_as_percent_of_the_mean_size": 6.2, "mean_absolute_difference_in_changes_between_members_as_percent_of_their_mean_size": null}}}]}